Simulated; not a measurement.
{"formula": "Sm3DyHo4", "space_group": "Pmn2_1", "property": "vacancy", "of": {"defect": "Dy vacancy", "charge": 0}, "method": {"name": "r²SCAN supercell, relaxed in a fixed cell", "program": "our DFT code", "known_error": "In 25 pure metals the vacancy's energy was 0.3 eV from the measured one on average and up to 1.1 eV off; no alloy or metallic compound was checked, and of magnetic compounds only two oxides, whose O vacancies were 0.3 and 0.9 eV too high."}, "notes": ["It is in a ferromagnetic supercell of 48 atoms that repeats every 9.6 Å.", "In the compound the chemical potential of Dy is at most its element's, and wherever it is lower, the vacancy costs less by as much.", "The remaining notes are on the crystal's structure and ground state.", "Sm, Dy and Ho are calculated as trivalent, with their 4f electrons held in the core, so those moments and levels are left out. Their PAW files are pslibrary's, regenerated with an added f projector that was set by agreement with VASP."], "caution": "The crystal's structure or ground state is in some doubt; see the notes after the results.", "values": {"formation_energy_with_its_atom_put_in_its_element_eV": 1.94, "the_same_with_no_atom_moved_eV": 2.02, "element_as": "hcp Dy (space group P6_3/mmc, with weak ferromagnetic 5d moments in r²SCAN; another order or stacking of that metal may lie slightly lower)", "change_of_net_moment_without_4f_moments_muB": -2.3}, "structure": {"cell": {"a": 11.573, "b": 7.259, "c": 6.284}, "sites": [["Sm", "2a", 0, 0.1276, 0], ["Sm", "4b", 0.2493, 0.1277, 0.3383], ["Dy", "2a", 0, 0.871, 0.5016], ["Ho", "2a", 0, 0.3782, 0.5069], ["Ho", "2a", 0, 0.6219, 0.0046], ["Ho", "4b", 0.2487, 0.622, 0.3358]], "relaxed_in": "r²SCAN", "starting_structure": "a calculated one from the Alexandria database"}, "ground_state": {"method": "r²SCAN", "program": "our DFT code", "energy_above_hull_meV_per_atom": null, "magnetic_order_without_4f_moments": "ferromagnetic", "kind_of_order_is_decided_in_this_method": false}, "notes_on_the_results": {"notes": ["Relaxing moves the nearest atoms: 6 Ho by up to 0.12 Å outwards; 6 Sm by 0.04 Å inwards on average.", "A learned potential (PET-OMat) gave DFT its first guess, and found no other low minimum by pushing the atoms around this vacancy.", "The 4f electrons of Sm, Dy and Ho are held in the core, so their moments are left out, and their number can't change beside a vacancy.", "The remaining notes are on the crystal's structure and ground state.", "The magnetic order is undecided, since the lowest states are too close to rank with confidence. DFT often gives a metal weak moments, outside its 4f shells, that the real one lacks, so this one's may not be real. In the real crystal, ordered 4f spins can induce such weak moments, and set their order.", "Its lanthanide's own metal may have a lower magnetic order or stacking than we have counted, which could raise the energy above the hull slightly."]}, "run_times": {"this_property": ["The learned potential PET-OMat, relaxations of a supercell with a vacancy (47 atoms, 1 defect position): 30 s on 16 vCPUs (AMD EPYC).", "Our DFT code, r²SCAN relaxation in a fixed cell, 2 runs (12 k-points, spin-polarised): 4.6 min (48 atoms, 4 steps) and 5.3 min (47 atoms, 5 steps) on 16 vCPUs.", "Our DFT code, r²SCAN single point, 3 runs (spin-polarised): from 5.7 min (47 atoms, 12 k-points) to 31 min (47 atoms, 90 k-points) on 16 vCPUs, summing to 44 min.", "Our DFT code, r²SCAN single point (16 atoms, 36 k-points, spin-polarised): 5.2 min on 4 vCPUs (Intel Xeon).", "Together these used 15 vCPU-hours.", "Its runs, timed or not, include those on the perfect crystal, but not any shared ones behind its element's energy."]}}